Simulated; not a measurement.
{"step": "Si2Cl6* → SiCl2SiCl3* + Cl*", "covered_by": "Co*, 24 in the cell, or 20.5 a nm²", "face": "CoSi(100)", "about": "Part of a network of reactions for the thermal atomic layer deposition of CoSi on itself. The slab was cut from the crystal at rev-vdW-DF2's lattice (a = 4.419 Å), and is 7.5 Å thick, with its lowest 50% of atoms held and Co and Si outermost. In rev-vdW-DF2 it had the lowest surface energy, by only 1 to 3%, of 29 endings of 6 low-index faces that aren't polar, each in its smallest cell, at chemical potentials midway between those of the film's equilibria with its two neighbouring solids. In rev-vdW-DF2's tests of this slab with Cl, CO and an adatom, a finer k-mesh than the energies' moved an energy of adsorption by up to 0.008 eV (0.5%), a wider cell (where the site was the same) by 0.005 eV (0.3%), and more held layers by 0.01 eV (0.7%), where the percentages are of those energies' mean size. The clean slab has no moment in rev-vdW-DF2, but r²SCAN+rVV10 has a magnetic state that is 20 meV an atom lower, which isn't used.", "method": "Plane-wave PAW DFT in our DFT code. rev-vdW-DF2 made the structures and vibrations, from starts that learned potentials proposed, and r²SCAN+rVV10, optB88-vdW and RPBE are single points on those structures. optB88-vdW is close kin to rev-vdW-DF2, so their agreement shows little. RPBE has no dispersion, so it binds large fragments too weakly, to the slab and to each other. A star marks what is adsorbed. Energies are electronic, with no zero-point energy unless they say so. PET-MAD ran with D3 dispersion. The slab is Co48Si48, with its lowest 48 atoms held, in a cell of 1.17 nm² by 27.5 Å, with a dipole correction. Its k-mesh is 2×2 shifted for structures and 3×3 for energies, which are extrapolated from a Gaussian smearing of 0.2 eV. Each energy had a search for lower electronic states. rev-vdW-DF2's also tested for a magnet, and the other methods have spin only where it found one. In a bond or a structure the slab's atoms are marked (s) and the layer's (l), and z is from the slab's highest atom under the layer alone. Atoms count as bonded within 1.22 times the sum of their covalent radii plus 0.1 Å, and hollows of different stacking aren't told apart. Wavenumbers are with the slab held still, so by the reduced mass the stretch of a bond to one of its atoms is too low, by up to about half where that atom is much the lighter. The layer is held still too, so the stretch of a heavy atom's bond to one of its light atoms can be several times too low. The layer serves as the surface. Its atoms stay near their places in the lowest arrangement found in which all touch the slab, and none of the slab's moves by over about 1.8 Å. Each energy is taken against that layer alone. Whatever the equation names is added to the whole layer. Whether such a layer would form, or last at a process's temperature, isn't tested here. Each reactant and product is at its lowest found, in a cell of its own with the whole layer. But Si2Cl6* was sought by landing the free molecule, so a lower form may lie behind a barrier. A path may pass through such a form, and the values still count from the given one.", "the_layer_alone_in_rev-vdW-DF2": {"copies_by_their_bonds": {"Co to 1 Co and 1 Si": 12, "Co to 2 Co and 3 Si": 6, "Co to 3 Co and 2 Si": 6}, "contacts_of_bonding_length_between_copies": {"Co–Co": 72}}, "search": "The learned potential PET-MAD began 18 scans and 40 guesses with the bonds half made, and refined the lowest. DFT tried 1 of its lowest paths, and a lower one may exist. Moves between sites are taken to be faster than the step.", "known_errors": ["Against 15 barriers of small molecules on Ru, Rh, Ir and NiAl, derived from measurements (three are those of functionals that match molecular beams, one of them RPBE), the mean absolute error was 0.41 eV (46% of the mean size) in rev-vdW-DF2, 0.50 (55%) in r²SCAN+rVV10, 0.35 (39%) in optB88-vdW and 0.16 (18%) in RPBE. On average rev-vdW-DF2 put the 7 from the gas 0.56 eV (77%) too low, the 5 splittings on the surface 0.29 eV (31%) too low and the 3 recombinations 0.28 eV (22%) too high. In rev-vdW-DF2, 29 differences between them of over 0.2 eV (0.87 on average) were 58% off, and 86% had the right sign. So rev-vdW-DF2 missed our pass mark (0.2 eV and 25%, with differences under 50% off and 85% right in sign). RPBE met it. Trends between faces are barely tested. No measured case had a halogen, a precursor or a large ligand, or was on Mo or a silicide.", "That check is of clean faces. Among spectators only two values were checked, water's binding among O on Ru and CO's barrier to burning among O on Rh (with 0.44 of a layer, against the measured 0.5), and the mean absolute error was 0.18 eV (20% of the mean size) in rev-vdW-DF2, 0.33 (37%) in r²SCAN+rVV10, 0.18 (21%) in optB88-vdW and 0.27 (30%) in RPBE. These are too few for a pass.", "A lower arrangement may exist. A fragment that is no step's reactant has seldom had such a start.", "Of 161 random states and tops on covered faces, a search twice as long from another seed found one lower by over 0.1 eV for 29 (18%), by 1.12 eV at most, and only a higher one for 25. It found one for 1 of the 2 that had none.", "In 14 random cases with no spin in the narrower cells, VASP's r²SCAN+rVV10 gave the saddles' heights over their two ends within 0.008 eV of this program's on average (1.0% of their mean size), and 0.04 eV at worst."], "outcome": "The top is a saddle that was converged on DFT's forces, with a negative curvature along its mode. DFT relaxations from its two sides gave the structures before and after it. Those could stop at 0.05 eV/Å, so either may be a shelf and no true minimum.", "top_above_the_reactants_eV": {"covered": {"rev-vdW-DF2": 0.12, "r²SCAN+rVV10": 0.14, "optB88-vdW": 0.16, "RPBE": 0.3, "range": "0.18 eV, 100% of their mean size (0.04 eV without RPBE)"}, "clean": {"rev-vdW-DF2": 0.16, "r²SCAN+rVV10": 0.21, "optB88-vdW": 0.11, "RPBE": 0.09}}, "top_above_the_free_molecule_eV": {"covered": {"rev-vdW-DF2": -0.81, "optB88-vdW": -0.85, "RPBE": 1.22, "signs": "differ, but only by RPBE's"}, "clean": {"rev-vdW-DF2": -1.58, "r²SCAN+rVV10": -1.65, "optB88-vdW": -1.67, "RPBE": 0.23}}, "rise_of_the_top_from_the_clean_face_eV": {"rev-vdW-DF2": 0.77, "optB88-vdW": 0.81, "RPBE": 0.99, "range": "0.22 eV, 26% of their mean size (0.04 eV without RPBE)", "signs": "agree"}, "rates": {"about": "By transition-state theory, at kT/h over the highest in free energy of the top and the two sides, with no tunnelling, diffusion or count of equivalent paths. Where two fragments meet, a constant is per site, and is to be multiplied by both coverages. The adsorbate's atoms vibrate harmonically on a rigid slab, with imaginary modes and those under 50 cm⁻¹ raised to that, which understates the entropy of what is loosely bound. They leave out the layer's own vibrations and the entropy of its arrangements. The products apart have no energy here, so no rise to them is counted.", "°C": [200, 300, 400], "forward": {"rev-vdW-DF2_zero_point_change_to_the_top_eV": -0.02, "rev-vdW-DF2_prefactor_over_the_top_at_300_°C_per_s": "2.1e+12", "log10_rate_constant_per_s": {"rev-vdW-DF2": [11.2, 11.4, 11.6], "r²SCAN+rVV10": [11.1, 11.3, 11.5], "optB88-vdW": [10.8, 11.1, 11.3], "RPBE": [9.4, 9.9, 10.3], "range": [1.8, 1.5, 1.3], "range_without_RPBE": [0.4, 0.3, 0.3]}}, "from_the_gas": {"about": "Of an ideal gas that is trapped at every collision, and then either leaves or takes this step, on 15 sites a nm².", "collisions_per_site_and_s_at_10_Pa": [4900.0, 4500.0, 4100.0], "log10_chance_per_collision": {"rev-vdW-DF2": [0.0, 0.0, 0.0], "r²SCAN+rVV10": [0.0, 0.0, 0.0], "optB88-vdW": [0.0, 0.0, 0.0], "RPBE": [-18.3, -15.8, -14.1], "range": [18.3, 15.8, 14.1], "range_without_RPBE": [0.0, 0.0, 0.0]}}}, "in_rev-vdW-DF2": {"apart": {"Si2Cl6*": "Cl to 1 Co (×4)", "Cl*": "Cl to 2 Co"}, "along_the_path": {"before": {"eV_against_the_top_on_the_structures_mesh": -0.12, "parting_Si2–Cl3_Å": 2.09, "bonded": "Cl to 1 Co (×4)"}, "top": {"eV_against_the_top_on_the_structures_mesh": 0.0, "parting_Si2–Cl3_Å": 2.21, "bonded": "Cl to 2 Co; Cl to 1 Co (×3)"}, "after": {"eV_against_the_top_on_the_structures_mesh": -4.75, "parting_Si2–Cl3_Å": 3.98, "bonded": "Cl to 2 Co (×2); Si to 5 Co; Cl to 3 Co; Si to 2 Co; Cl to 1 Co (×2)"}}, "at_the_top": {"bonds_to_the_slab_Å": {"Cl3–Co(l)": [2.31, 2.51], "Cl4–Co(l)": [2.38], "Cl7–Co(l)": [2.4], "Cl8–Co(l)": [2.38]}, "own_bonds_Å": {"Cl1–Si2": 2.08, "Si2–Cl3": 2.21, "Si2–Cl4": 2.1, "Si2–Si5": 2.39, "Si5–Cl6": 2.06, "Si5–Cl7": 2.09, "Si5–Cl8": 2.09}, "bader_charge_e": -0.32, "bader_charges_e": {"Cl1": -0.71, "Si2": 1.87, "Cl3": -0.67, "Cl4": -0.71, "Si5": 2.02, "Cl6": -0.7, "Cl7": -0.71, "Cl8": -0.71}, "work_function_eV": {"the_layer_alone": 5.01, "with_it": 4.4}, "moment_of_the_cell_μB": {"the_layer_alone": 41.32, "with_it": 39.44}, "wavenumbers_cm-1": "103i 25 35 43 68 71 78 83 95 106 116 132 142 165 179 186 195 237 353 438 489 494 497 540", "structure_Å": "Cl1 0.00 0.00 7.03; Si2 -0.67 -0.13 5.06; Cl3 0.74 1.30 4.15; Cl4 -0.18 -2.09 4.48; Si5 -3.04 -0.12 5.33; Cl6 -3.59 -0.14 7.31; Cl7 -3.78 -1.87 4.46; Cl8 -4.05 1.51 4.51; Co(l) 2.20 0.91 2.15; Co(l) -0.20 1.83 2.11; Co(l) -0.84 -2.21 2.20; Co(l) -3.30 -1.31 2.17; Co(l) -4.08 1.01 2.18"}}, "notes": ["Si2Cl6* is bound differently on the clean face (Cl to 1 Co (×3); Si to 1 Co), so the two faces' values are of unlike states.", "Si2Cl6* is taken as it lands from the gas, with no full bond from its Si to the slab. A form with one may be much lower, and may be the one in which it lands on another face.", "Past the top further bonds part, to give SiCl3* + 3 Cl* + Si*, so the path doesn't end at the equation's products.", "The two faces' tops are bound in unlike ways, so their difference includes a change of path.", "In RPBE the reactant lies above the free molecule at this structure, so barriers and rates from that state mean little there."], "doubts": ["Some of these results are doubtful; see the notes after them."], "notes_on_the_results": {"doubts": ["Si2Cl6* has a moment, but r²SCAN+rVV10 would make the whole slab a magnet. So that method ran without spin, and its energy includes rev-vdW-DF2's change with spin, of -4.49 eV.", "On PET-MAD 23 of 112 starts of Si2Cl6* broke up, so it may split as it lands. Its state is only the lowest that stayed whole.", "In rev-vdW-DF2 2 of 5 starts of Si2Cl6* on the clean face didn't stay as they were. The lowest of those became SiCl2SiCl3* + Cl*, 0.03 eV above the given state, which may be short-lived.", "Cl* has a moment, but r²SCAN+rVV10 would make the whole slab a magnet. So that method ran without spin, and its energy includes rev-vdW-DF2's change with spin, of -4.84 eV.", "The top has a moment, but r²SCAN+rVV10 would make the whole slab a magnet. So that method ran without spin, and its energy includes rev-vdW-DF2's change with spin, of -4.43 eV.", "The layer alone has a moment, but r²SCAN+rVV10 would make the whole slab a magnet. So that method ran without spin, and its energy includes rev-vdW-DF2's change with spin, of -4.89 eV."]}, "run_times": ["a search for a fragment's layers with the learned potential PET-MAD (124 atoms): 4,373 s on 16 vCPUs (AMD EPYC).", "anneals by molecular dynamics, and relaxations with a learned potential, and not DFT (120 atoms): 119 s on one shared H100.", "relaxations with a learned potential, and not DFT (120 atoms): 2 s on one shared H100.", "rev-vdW-DF2 relaxation of a slab in our DFT code, 4 runs (120 atoms): 285 to 376 s each on 16 vCPUs (AMD EPYC).", "rev-vdW-DF2 single point on a slab in our DFT code, with a search for lower electronic states, 3 runs (120 to 128 atoms): 258 to 494 s each on 32 vCPUs (AMD EPYC, Intel Xeon).", "a search for a fragment's poses with the learned potential PET-MAD (128 atoms): 1,587 s on 16 vCPUs (AMD EPYC).", "a search for a step's saddles with the learned potential PET-MAD (128 atoms): 3,656 s on 16 vCPUs (AMD EPYC).", "rev-vdW-DF2 search for a saddle and its ends in our DFT code, with the learned potential PET-MAD choosing the steps (128 atoms): 3,017 s on 16 vCPUs (AMD EPYC).", "r²SCAN+rVV10 single point on a slab in our DFT code, with a search for lower electronic states, 2 runs (120 to 128 atoms): 259 to 289 s each on 16 vCPUs (AMD EPYC).", "rev-vdW-DF2 single point on a slab in our DFT code, with a search for lower electronic states, 3 runs (120 to 128 atoms): 100 to 682 s each on 16 vCPUs (AMD EPYC, Intel Xeon).", "optB88-vdW single point on a slab in our DFT code, with a search for lower electronic states, 2 runs (120 to 128 atoms): 281 to 771 s each on 32 vCPUs (AMD EPYC, Intel Xeon).", "RPBE single point on a slab in our DFT code, with a search for lower electronic states, 2 runs (120 to 128 atoms): 314 to 460 s each on 32 vCPUs (AMD EPYC).", "rev-vdW-DF2 force constants of an adsorbate by finite differences in our DFT code, 2 runs (128 atoms): 955 to 3,556 s each on 16 vCPUs (AMD EPYC, Intel Xeon)."]}